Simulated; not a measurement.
{"material": "amorphous SiO₂/largely crystalline HfO₂ with an oxide layer of 50% Ba and 50% Li", "family": "dipole layers between amorphous silica and largely crystalline hafnia", "design": {"dopant": "Li", "codopant": "Ba", "share": 50}, "added_cations_1e14_per_cm2": {"Ba": 3.63, "Li": 3.63}, "method": "Learned potentials made this structure. NEP89 quenched the two films, and PET-MAD relaxed them, and then, with every mass set to 25 u, melted the middle of the stack at 5000 K, held it at 3200 K for 4.5 ps, cooled it to 1400 K in 9 ps and then to 100 K, and relaxed it. r²SCAN at 500 eV (PAW, Γ point, dipole correction) then relaxed it for up to 12 steps, towards 0.12 eV/Å. Atoms tagged 0 stayed where the potentials put them, and those tagged 2 moved as one body. The undoped stacks' and crystalline oxides' values were calculated beforehand in the DFT code, with the same PAW files. A threshold shift is the vacuum step of a blank, which is the same stack with a layer of HfO₂, less this stack's.", "check_against_measurements": "This method missed its check: for six elements, differences between mean shifts were 0.32 V off, where 0.25 was allowed and predicting no change gives 0.44. That supports a large change's direction, and not its size. The other quantities are unchecked. No measured shift was compared for Ba. No measured shift was compared for Li.", "limits": "There is no silicon channel, gate metal or fixed charge, and the layer was put at the interface by hand. The potentials have no explicit long-range electrostatics. PET-MAD's energies favour large dipoles more than r²SCAN's do, so it probably exaggerates differences between layers. The slab's free faces can set its gap. The melt's height is fixed by an assumed volume for each oxide, which the added thickness mostly repeats.", "note": "This is one small glass. Its step scatters from glass to glass by 0.6 to 1.2 V, depending on the layer, so only the mean of many is a prediction. A state's shares are as the DFT code divides it among the atoms, and another division would give other shares.", "zero_of_the_shifts": "The blank only adds HfO₂ to HfO₂, which should shift nothing, yet its vacuum step lies 0.26 ± 0.05 V from that of the stack with no layer, for an unknown cause. So the zero of these shifts is unsure by about that much, and those from the blank were mostly more negative than the measured ones.", "threshold_shift_of_all_cells_V": {"mean": -1.158, "standard_error": 0.077, "cells": 126, "mean_from_the_stack_with_no_layer": -0.893}, "r2SCAN": {"vacuum_step_hafnia_less_silica_eV": -0.211, "slab_gap_eV": 4.048, "highest_filled_state_shares": {"Si": 0.04, "O": 0.95, "Hf": 0.0, "Li": 0.01, "Ba": 0.0}, "lowest_empty_state_shares": {"Si": 0.2, "O": 0.65, "Hf": 0.04, "Li": 0.07, "Ba": 0.04}, "threshold_shift_V": -1.584, "largest_force_left_eV_per_angstrom": 0.117, "dopants": {"Ba": {"effective_coordination_number": 5.82, "oxygen_bond_angstrom": 2.738, "share_of_its_oxygens_on_Si": 0.25, "share_of_its_oxygens_on_Hf": 0.8}, "Li": {"effective_coordination_number": 2.96, "oxygen_bond_angstrom": 1.97, "share_of_its_oxygens_on_Si": 0.67, "share_of_its_oxygens_on_Hf": 0.42}}, "Si_O_Si_bridges": 45, "oxygens_on_one_Si": 6, "O_O_bonds": 0}, "structure_from_the_learned_potentials": {"cell_angstrom": [10.5, 10.5, 29.0], "elements": "Si O O Si O O Si O O O O O O O O O O O Si Si O Si O O O O Si Si O O Si O O Si Si O Si O Si Si O O O O Si Si O O O O O O O Si Si O O O Si Si Si O O Si O O O Si O O O Si O O O O Hf O O O O Hf O O O O Hf O O O O O O Hf O Hf O O Hf O O O O Hf Hf Hf Hf Hf O Hf Hf Hf Hf O Hf Hf Hf O Hf O O O O Hf O Hf O O O O O O O O O O Hf O O Hf O Hf O O O Li O Ba O Ba Li Li O O Li Ba O Ba", "tags": "00100110100011011001000010011011101100100111100001101101110010010111010111121121111211222212122221221222112121112122112211122111221212221122211211111111111111", "positions_angstrom": [[9.808, 4.388, 6.261], [6.827, 3.411, 8.055], [10.443, 5.556, 10.127], [0.954, 9.727, 6.709], [6.502, 7.398, 5.713], [4.947, 7.067, 10.104], [2.966, 4.485, 9.335], [2.878, 5.903, 8.617], [8.535, 7.436, 10.072], [0.759, 0.532, 5.723], [5.803, 4.938, 6.265], [9.678, 7.114, 7.717], [5.43, 3.246, 12.599], [3.636, 1.538, 11.864], [9.866, 4.404, 7.876], [2.772, 8.236, 9.366], [8.915, 1.223, 12.199], [4.779, 7.23, 7.55], [6.358, 0.833, 6.697], [7.731, 0.133, 12.811], [8.28, 4.0, 5.867], [10.03, 7.358, 6.153], [0.396, 3.266, 5.768], [7.738, 0.859, 7.595], [6.318, 4.539, 10.51], [0.888, 8.255, 6.027], [6.811, 3.658, 6.459], [9.887, 6.891, 10.858], [2.4, 9.721, 11.473], [4.859, 0.7, 7.413], [10.476, 4.15, 9.341], [2.714, 7.151, 11.914], [6.213, 0.829, 12.548], [3.263, 0.778, 7.847], [5.832, 3.456, 9.362], [3.185, 4.636, 10.945], [3.914, 7.117, 8.893], [10.159, 9.804, 7.731], [5.285, 1.854, 11.766], [6.037, 6.415, 6.908], [4.265, 3.652, 8.874], [9.853, 4.77, 14.328], [5.778, 2.051, 10.221], [1.55, 3.699, 9.231], [3.311, 5.686, 12.196], [0.844, 1.93, 6.574], [7.196, 6.24, 8.067], [6.655, 10.052, 5.716], [10.175, 5.834, 5.587], [1.03, 1.456, 11.241], [8.055, 0.136, 14.391], [2.39, 1.992, 7.137], [0.524, 8.029, 10.788], [2.506, 0.729, 10.958], [7.415, 8.677, 6.11], [9.516, 6.495, 12.348], [9.736, 3.066, 10.328], [3.044, 0.894, 9.451], [9.21, 0.554, 8.242], [8.287, 7.394, 8.485], [9.862, 1.547, 10.932], [6.299, 2.237, 5.852], [8.869, 8.301, 5.466], [2.133, 8.242, 10.844], [10.222, 1.77, 7.773], [7.432, 4.971, 12.973], [7.526, 9.155, 12.26], [6.086, 4.662, 12.124], [7.6, 8.695, 7.752], [9.273, 0.502, 9.841], [2.43, 9.941, 7.377], [8.787, 5.804, 13.623], [6.434, 2.561, 19.284], [6.48, 8.557, 16.004], [9.431, 7.774, 18.808], [6.168, 9.071, 23.523], [5.978, 4.149, 18.14], [1.231, 8.362, 17.594], [2.67, 9.074, 23.525], [9.664, 0.176, 19.919], [7.606, 0.102, 17.629], [2.412, 7.882, 16.003], [7.618, 5.325, 17.803], [4.415, 6.668, 21.521], [4.421, 5.503, 17.833], [6.056, 5.45, 19.916], [4.413, 2.67, 23.097], [9.666, 6.632, 23.482], [0.916, 9.393, 21.712], [2.666, 3.819, 23.534], [3.203, 6.231, 15.242], [6.164, 1.377, 23.468], [1.29, 3.319, 19.043], [2.667, 0.008, 21.991], [0.909, 1.422, 21.512], [6.168, 0.008, 21.995], [4.412, 1.418, 21.511], [6.296, 7.847, 19.015], [9.668, 0.012, 21.998], [9.668, 9.076, 23.53], [1.096, 5.801, 17.637], [4.418, 9.391, 21.706], [7.917, 1.421, 21.516], [4.418, 7.924, 23.101], [0.643, 1.496, 19.285], [7.963, 1.113, 19.315], [0.914, 2.67, 23.102], [2.536, 4.413, 18.019], [6.161, 3.819, 23.524], [0.805, 7.002, 19.247], [7.957, 6.528, 19.361], [1.368, 5.269, 14.922], [7.919, 7.924, 23.102], [9.336, 2.346, 18.495], [6.165, 5.259, 22.001], [2.665, 5.26, 22.007], [4.326, 6.899, 19.358], [2.046, 3.772, 16.087], [0.917, 7.926, 23.107], [9.665, 1.38, 23.472], [6.14, 3.425, 16.298], [2.715, 0.515, 19.841], [4.476, 0.268, 17.806], [9.667, 5.262, 22.008], [7.92, 6.67, 21.52], [2.65, 9.708, 18.208], [9.716, 5.5, 19.904], [6.125, 0.084, 19.874], [7.917, 4.144, 21.715], [7.921, 9.393, 21.709], [2.702, 5.57, 19.809], [2.667, 6.631, 23.478], [2.843, 9.753, 15.815], [2.662, 1.377, 23.463], [0.916, 4.146, 21.72], [6.17, 6.628, 23.472], [5.992, 9.311, 17.678], [0.78, 7.202, 15.074], [4.412, 4.141, 21.71], [7.915, 2.673, 23.102], [9.664, 3.821, 23.534], [4.633, 1.466, 19.458], [4.042, 2.962, 18.267], [0.913, 6.673, 21.524], [2.29, 4.832, 13.163], [7.317, 8.641, 14.199], [8.167, 6.905, 14.584], [3.732, 1.727, 15.71], [1.275, 0.611, 17.683], [5.792, 6.11, 15.452], [10.031, 4.132, 18.686], [2.032, 3.358, 11.928], [4.056, 8.152, 17.611], [2.602, 8.162, 19.672], [6.433, 8.03, 11.005], [8.369, 2.331, 15.758], [4.909, 5.722, 12.631], [9.364, 8.666, 16.308]]}, "structure_after_r2SCAN": {"cell_angstrom": [10.5, 10.5, 29.0], "elements": "Si O O Si O O Si O O O O O O O O O O O Si Si O Si O O O O Si Si O O Si O O Si Si O Si O Si Si O O O O Si Si O O O O O O O Si Si O O O Si Si Si O O Si O O O Si O O O Si O O O O Hf O O O O Hf O O O O Hf O O O O O O Hf O Hf O O Hf O O O O Hf Hf Hf Hf Hf O Hf Hf Hf Hf O Hf Hf Hf O Hf O O O O Hf O Hf O O O O O O O O O O Hf O O Hf O Hf O O O Li O Ba O Ba Li Li O O Li Ba O Ba", "tags": "00100110100011011001000010011011101100100111100001101101110010010111010111121121111211222212122221221222112121112122112211122111221212221122211211111111111111", "positions_angstrom": [[9.808, 4.388, 6.261], [6.827, 3.411, 8.055], [10.439, 5.584, 10.124], [0.954, 9.727, 6.709], [6.502, 7.398, 5.713], [4.955, 7.11, 10.093], [2.963, 4.485, 9.342], [2.878, 5.903, 8.617], [8.507, 7.44, 10.063], [0.759, 0.532, 5.723], [5.803, 4.938, 6.265], [9.678, 7.114, 7.717], [5.35, 3.284, 12.559], [3.636, 1.514, 11.85], [9.866, 4.404, 7.876], [2.759, 8.232, 9.344], [8.903, 1.298, 12.167], [4.779, 7.23, 7.55], [6.358, 0.833, 6.697], [7.727, 0.194, 12.748], [8.28, 4.0, 5.867], [10.03, 7.358, 6.153], [0.396, 3.266, 5.768], [7.738, 0.859, 7.595], [6.242, 4.58, 10.484], [0.888, 8.255, 6.027], [6.811, 3.658, 6.459], [9.858, 6.914, 10.852], [2.371, 9.717, 11.447], [4.859, 0.7, 7.413], [10.481, 4.181, 9.338], [2.613, 7.133, 11.86], [6.211, 0.907, 12.565], [3.263, 0.778, 7.847], [5.825, 3.465, 9.359], [3.133, 4.624, 10.949], [3.914, 7.117, 8.893], [10.159, 9.804, 7.731], [5.267, 1.881, 11.749], [6.037, 6.415, 6.908], [4.265, 3.652, 8.874], [9.602, 4.843, 14.319], [5.786, 2.061, 10.211], [1.543, 3.71, 9.201], [3.129, 5.659, 12.239], [0.844, 1.93, 6.574], [7.196, 6.24, 8.067], [6.655, 10.052, 5.716], [10.175, 5.834, 5.587], [1.028, 1.471, 11.214], [8.05, 0.164, 14.315], [2.39, 1.992, 7.137], [0.471, 8.071, 10.734], [2.5, 0.729, 10.95], [7.415, 8.677, 6.11], [9.449, 6.524, 12.324], [9.742, 3.088, 10.308], [3.044, 0.892, 9.445], [9.21, 0.554, 8.242], [8.287, 7.394, 8.485], [9.86, 1.574, 10.909], [6.299, 2.237, 5.852], [8.869, 8.301, 5.466], [2.083, 8.247, 10.806], [10.222, 1.77, 7.773], [7.286, 5.084, 12.91], [7.5, 9.252, 12.124], [5.948, 4.726, 12.088], [7.6, 8.695, 7.752], [9.277, 0.511, 9.836], [2.43, 9.941, 7.377], [8.613, 5.917, 13.579], [6.032, 2.667, 19.082], [6.13, 8.73, 15.727], [9.11, 7.849, 18.525], [5.76, 9.168, 23.252], [5.599, 4.241, 17.922], [0.992, 8.32, 17.265], [2.262, 9.171, 23.254], [9.23, 0.266, 19.659], [7.2, 0.28, 17.355], [2.189, 8.073, 15.639], [7.232, 5.42, 17.546], [4.007, 6.765, 21.249], [4.048, 5.599, 17.582], [5.664, 5.564, 19.648], [4.005, 2.768, 22.825], [9.258, 6.729, 23.21], [0.509, 9.49, 21.44], [2.258, 3.916, 23.263], [2.967, 6.376, 14.931], [5.756, 1.475, 23.196], [0.928, 3.337, 18.766], [2.259, 0.105, 21.72], [0.501, 1.52, 21.24], [5.761, 0.106, 21.723], [4.004, 1.515, 21.24], [5.946, 7.942, 18.718], [9.26, 0.11, 21.726], [9.26, 9.173, 23.258], [0.69, 5.762, 17.28], [4.01, 9.488, 21.434], [7.509, 1.519, 21.244], [4.01, 8.022, 22.83], [0.239, 1.536, 19.047], [7.559, 1.239, 19.064], [0.506, 2.768, 22.83], [2.19, 4.451, 17.794], [5.753, 3.916, 23.253], [0.472, 7.034, 18.926], [7.61, 6.631, 19.089], [1.086, 5.387, 14.857], [7.511, 8.022, 22.831], [8.944, 2.459, 18.244], [5.757, 5.356, 21.729], [2.257, 5.357, 21.736], [3.968, 7.008, 19.077], [1.874, 3.817, 15.864], [0.509, 8.024, 22.835], [9.257, 1.477, 23.201], [5.782, 3.479, 16.092], [2.303, 0.623, 19.549], [4.088, 0.376, 17.54], [9.259, 5.359, 21.737], [7.512, 6.768, 21.248], [2.263, 9.804, 17.927], [9.34, 5.575, 19.619], [5.731, 0.17, 19.597], [7.509, 4.242, 21.443], [7.513, 9.49, 21.438], [2.274, 5.69, 19.514], [2.259, 6.729, 23.206], [2.499, 9.971, 15.536], [2.255, 1.474, 23.191], [0.508, 4.243, 21.448], [5.762, 6.726, 23.201], [5.63, 9.441, 17.412], [0.537, 7.343, 14.799], [4.004, 4.239, 21.438], [7.507, 2.77, 22.83], [9.256, 3.919, 23.262], [4.246, 1.544, 19.202], [3.7, 3.057, 18.034], [0.505, 6.77, 21.252], [2.014, 4.811, 13.079], [7.123, 8.717, 14.058], [7.97, 7.055, 14.47], [3.616, 1.925, 15.416], [0.7, 0.511, 17.462], [5.555, 6.266, 15.317], [9.703, 4.21, 18.418], [1.832, 3.388, 11.844], [3.726, 8.27, 17.323], [2.238, 8.27, 19.395], [6.423, 8.118, 10.941], [8.103, 2.461, 15.609], [4.736, 5.716, 12.632], [9.185, 8.94, 16.128]]}, "run_times": ["melt and quench of 2 cells with the learned potential PET-MAD, 64 runs (158 atoms): 1,966 to 4,964 s each on 4 vCPUs (AMD EPYC, Intel Xeon).", "r²SCAN relaxation, 126 runs (158 atoms): 101 to 1,729 s each on 16 vCPUs (AMD EPYC, Intel Xeon).", "HSE06 single point, 4 runs (158 atoms): 410 to 620 s each on 16 vCPUs (AMD EPYC)."]}